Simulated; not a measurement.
{"formula": "Ac3Mg2VO9", "space_group": "P-3m1", "property": "band gap", "method": {"name": "HSE06, without phonons or spin–orbit coupling, but for the values that name the coupling", "program": "dft", "known_error": "In our tests on 25 oxides of early transition metals to which it gave 2 to 4 eV, HSE06 missed the measured gap, mostly an edge of absorption, by 0.4 eV on average, and was usually too wide."}, "notes": ["The change that spin–orbit coupling makes to the gap is from HSE06 made self-consistent with it."], "structure": {"cell": {"a": 5.604, "c": 6.84}, "sites": [["Mg", "2d", "1/3", "2/3", 0.1686], ["Ac", "1a", 0, 0, 0], ["Ac", "2d", "1/3", "2/3", 0.6934], ["V", "1b", 0, 0, 0.5], ["O", "3e", 0.5, 0, 0], ["O", "6i", 0.1581, 0.8419, 0.3427]], "relaxed_in": "r²SCAN", "starting_structure": "a calculated one from the Alexandria database"}, "values": {"band_gap_eV": 2.52, "gap_type": "indirect", "valence_top_at": "Γ", "conduction_bottom_at": "L", "least_direct_gap_eV": 2.57, "least_direct_gap_at": "Γ", "band_gap_with_spin_orbit_eV": 2.43, "least_direct_gap_with_spin_orbit_eV": 2.48}, "ground_state": {"method": "r²SCAN", "program": "dft", "energy_above_hull_meV_per_atom": 11, "band_gap_eV": 1.46, "band_gap_with_spin_orbit_eV": 1.39, "magnetic_order": "none"}, "run_times": {"this_property": ["HSE06 single point with band energies (15 atoms, 100 k-points, bands at 4 k-points): 44 s on 32 vCPUs (Intel Xeon).", "HSE06 single point with band energies (15 atoms, 18 k-points, bands at 1 k-point): 17 s on 16 vCPUs (Intel Xeon).", "HSE06+SOC single point with band energies (15 atoms, 18 k-points, bands at 1 k-point): 4.1 min on 32 vCPUs (Intel Xeon).", "Together these used 2.6 vCPU-hours."]}}